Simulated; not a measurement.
{"formula": "InGaN2", "space_group": "Pmc2_1", "property": "Pockels effect", "method": {"name": "r²SCAN perturbation theory for χ⁽²⁾, the Raman tensors, the Born charges and the vibrations at Γ, in a clamped cell at 0 K and at low optical frequency", "program": "The DFT code, with our own scripts for combining those by Veithen, Gonze and Ghosez's formula", "known_error": "In our tests on three crystals whose gaps in r²SCAN are under 1.5 eV, CdSe's r was 0.9 times the measured one, GaAs's 1.4 times, and CuCl's had the wrong sign."}, "notes": ["r is in Voigt's notation, with x, y and z along a, b and c. Symmetry gives the entries that aren't listed, and all change sign in the inverted crystal.", "Each largest value is over all polarisations of the light and directions of the field. The field's sense, which isn't given, is the one that makes r positive, and its parts' signs follow that.", "A field E changes the refractive index n by −n³rE/2."], "structure": {"cell": {"a": 3.344, "b": 5.855, "c": 5.452}, "sites": [["In", "2a", 0, 0.1736, 0], ["Ga", "2b", 0.5, 0.3394, 0.499], ["N", "2a", 0, 0.1838, 0.6014], ["N", "2b", 0.5, 0.3573, 0.1423]], "relaxed_in": "r²SCAN", "starting_structure": "an ordered model of a disordered alloy, made by putting other elements into a structure from the Materials Project or the Crystallography Open Database and relaxing it with the learned potential PET-OMat"}, "values": {"largest_r_pm_per_V": 2.07, "largest_n3r_pm_per_V": 35.6, "largest_n3r_over_the_permittivity_along_the_field_pm_per_V": 2.87, "of_the_largest_r": {"light_polarised": "along a", "field": "along c", "electrons_part_pm_per_V": 0.99, "ions_part_pm_per_V": 1.08, "clamped_permittivity_along_the_field": 12.4, "vibrations_that_give_most": [{"frequency_cm-1": 479, "part_pm_per_V": 0.56, "kinetic_energy": "87% on N"}, {"frequency_cm-1": 519, "part_pm_per_V": 0.31, "kinetic_energy": "90% on N"}, {"frequency_cm-1": 600, "part_pm_per_V": 0.19, "kinetic_energy": "97% on N"}]}, "r_pm_per_V": {"r13": 2.07, "r51": 1.51, "r33": -1.27, "r23": 0.83, "r42": 0.6}, "electrons_parts_pm_per_V": {"r13": 0.99, "r51": 0.97, "r33": 0.16, "r23": -0.08, "r42": -0.08}, "ions_parts_pm_per_V": {"r13": 1.08, "r51": 0.54, "r33": -1.43, "r23": 0.91, "r42": 0.68}, "refractive_indices_for_light_polarised": {"along a": 2.581, "along b": 2.589, "along c": 2.605}}, "ground_state": {"method": "r²SCAN", "program": "dft", "energy_above_hull_meV_per_atom": 33, "magnetic_order": "none"}, "notes_on_the_results": {"notes": ["The electrons' response keeps r²SCAN's own gap, which is about 0.8 eV on its k-mesh, though a mesh can miss the band edges. The cell is clamped, as above its acoustic resonances, so the part that a piezoelectric strain adds is left out.", "The product n³r is largest for about the same light and field as r.", "The ratio of n³r to the clamped permittivity along the field is largest for about the same light and field as r.", "The remaining notes are on the crystal's structure and ground state.", "At its size, the gap in r²SCAN is typically 20 to 40% too narrow, by our tests, and can be under half the real one."]}, "run_times": {"this_property": ["r²SCAN DFPT Raman tensors and χ⁽²⁾ with their ground state (8 atoms, 140 k-points, 672-point k-mesh for the density and further k-points of its own for the field's response): 2.4 min on 16 vCPUs (AMD EPYC).", "r²SCAN DFPT Γ-point phonons, permittivity and Born charges with their ground state (8 atoms, 224 k-points, further k-points of its own for the field's response): 33 s on 16 vCPUs (AMD EPYC).", "Together these used 47 vCPU-minutes."]}}